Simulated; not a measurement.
{"formula": "YTe3", "space_group": "Cmcm", "property": "relaxed structure and ground state", "method": {"name": "RPBE", "program": "dft", "in_general": "The crystal is relaxed with density functional theory in a plane-wave PAW code, using RPBE, a GGA functional, with spin. DFT starts from a learned potential's guess (PET-MAD or PET-OMat) where that lies near the starting structure, and from the starting structure too where the guess goes far. A few collinear magnetic orders are tried wherever a moment survives, and the relaxation keeps the starting symmetry unless such an order lowers it. All this is at 0 K, for perfectly ordered crystals, without zero-point energy, spin–orbit coupling, a Hubbard U or long-range dispersion forces."}, "values": {"volume_Å3_per_atom": 36.55, "density_g_per_cm3": 5.36, "formation_energy_eV_per_atom": -0.901, "band_gap_eV": 0.0, "magnetic_order": "none"}, "structure": {"cell": {"a": 4.416, "b": 30.499, "c": 4.341}, "sites": [["Y", "4c", 0, 0.1815, 0.25], ["Te", "4c", 0, 0.2876, 0.25], ["Te", "4c", 0, 0.5983, 0.25], ["Te", "4c", 0, 0.9019, 0.25]], "relaxed_in": "RPBE", "starting_structure": "a calculated one from the Materials Project", "before_relaxation": {"space_group": "Cmcm", "cell": {"a": 4.337, "b": 26.363, "c": 4.338}, "sites": [["Y", "4c", 0, 0.1716, 0.25], ["Te", "4c", 0, 0.2932, 0.25], ["Te", "4c", 0, 0.5756, 0.25], ["Te", "4c", 0, 0.9244, 0.25]]}}, "notes_on_the_results": {"notes": ["Relaxed YTe₃: space group Cmcm, 8 atoms in the primitive cell, 36.55 Å³ per atom, 5.36 g/cm³", "Neighbours: Y has 9 Te (5 at 3.24, 2 at 3.34 and 2 at 3.36 Å). Te1 has 5 Y at 3.24 Å. Te2 has 4 Te at 3.10 Å and 2 Y at 3.36 Å. Te3 has 4 Te at 3.10 Å and 2 Y at 3.34 Å.", "The strongest bonds, judged by their lengths, form layers, and the shortest contact between those is Te–Te at 6.37 Å.", "DFT ends in this structure from a learned potential's guess, which lay near the starting structure.", "Formation energy: −0.901 eV per atom, from hcp Y (space group P6_3/mmc) and trigonal Te (space group P3_121).", "Magnetism: no moments. No lower state came from starting with parallel spins.", "Band gap (RPBE): none, so it is a metal. The density of states at the Fermi level, averaged over about 0.1 eV, is 0.24 per eV per atom."]}, "run_times": {"this_calculation": ["RPBE single point, 4 runs (8 atoms): from 6 s (120 k-points, light settings) to 9 s (120 k-points, spin-polarised, light settings) on 4 vCPUs (AMD EPYC), summing to 31 s.", "RPBE relaxation, 2 runs (8 atoms): 26 s (140 k-points, 8 steps) and 29 s (144 k-points, 10 steps) on 4 vCPUs (AMD EPYC).", "RPBE relaxation (8 atoms, 495 k-points, 10 steps): 19 s on 16 vCPUs (AMD EPYC).", "RPBE single point with band energies (8 atoms, 168 k-points, bands at 166 k-points): 7 s on 16 vCPUs (AMD EPYC).", "Together these used 13 vCPU-minutes."]}}